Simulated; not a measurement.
{"formula": "Ba2Nb2O7", "space_group": "Cmc2_1", "property": "piezoelectric response", "method": {"name": "r²SCAN, from the Berry phases and stresses of strained cells, the Born charges and the vibrations at Γ, at 0 K", "program": "dft", "known_error": "In our tests of r²SCAN on three crystals like wurtzite, d₃₃ was 2 to 20% from the measured one, and a soft crystal's coefficients, or those whose electrons' and atoms' parts largely cancel, can be much further off."}, "notes": ["The coefficients are the independent ones of one domain, in Voigt's notation, with x along a and y in the plane of a and b. e is for a held strain, and d for a free crystal.", "The remaining notes are on the crystal's structure and ground state.", "In a wide-gap oxide of Ti, V, Nb, Ta, Mo or W, the gap in r²SCAN is typically 0 to 15% below the measured edge of absorption, by our tests."], "values": {"largest_longitudinal_e_C_per_m2": 5.33, "largest_longitudinal_d_pC_per_N": 69.4, "largest_shear_d_pC_per_N": 72.9, "size_of_hydrostatic_d_pC_per_N": 59.7, "largest_longitudinal_g_mV_m_per_N": 132, "largest_thickness_coupling_k2_percent": 38.4, "largest_shear_thickness_coupling_k2_percent": 17.4, "largest_clamped_film_e31f_C_per_m2": 4.16, "largest_harvesting_figure_GPa": 40.2, "e_C_per_m2": {"e15": -5.48, "e24": -0.68, "e31": -0.23, "e32": -1.39, "e33": -3.89}, "d_pC_per_N": {"d15": -66.6, "d24": -29.4, "d31": 31.3, "d32": -21.7, "d33": -69.4}, "elastic_constants_GPa": {"C11": 271, "C12": 49.0, "C13": 110, "C22": 115, "C23": 6.5, "C33": 104, "C44": 23.2, "C55": 82.3, "C66": 55.6}}, "structure": {"cell": {"a": 4.018, "b": 27.274, "c": 6.018}, "sites": [["Ba", "4a", 0, 0.0514, 0], ["Ba", "4a", 0, 0.2008, 0.4281], ["Nb", "4a", 0, 0.3364, 0.4514], ["Nb", "4a", 0, 0.4389, 0.9934], ["O", "4a", 0, 0.0531, 0.5241], ["O", "4a", 0, 0.1528, 0.9835], ["O", "4a", 0, 0.2873, 0.6638], ["O", "4a", 0, 0.2968, 0.2121], ["O", "4a", 0, 0.3906, 0.7827], ["O", "4a", 0, 0.403, 0.2787], ["O", "4a", 0, 0.4942, 0.7898]], "relaxed_in": "r²SCAN", "starting_structure": "a guess, made by putting other elements into another crystal's structure, and relaxing or resizing it with learned potentials"}, "ground_state": {"method": "r²SCAN", "program": "dft", "energy_above_hull_meV_per_atom": 10, "magnetic_order": "none"}, "notes_on_the_results": {"notes": ["The longitudinal e is largest in size along (x, y, z) = (0.70, 0.00, 0.71), at −5.33 C/m². Of that, −0.22 comes from the electrons with the atoms held, and −5.11 from the atoms' shifts.", "A plate's most nearly longitudinal thickness vibration has a coupling k² of up to 38.4%, with the plate's normal along c. Along it, the static permittivity with the cell held is 26.4, and the stiffness against stretching is 104 GPa. A shear thickness vibration's k² is up to 17.4%, with the normal along a. Its motion is along (x, y, z) = (0.00, 0.00, 1.00), with an e of 5.48 C/m² in size and a stiffness at zero field of 82.3 GPa. The static permittivity along that normal is 196.", "In a film that its substrate holds in the plane, the transverse coefficient e₃₁,f, which is the charge on its faces for a stretch in the plane, is up to 4.16 C/m² in size, with the film's normal along (x, y, z) = (0.36, 0.00, 0.93). With that normal, e₃₁,f is +4.16 C/m² for a stretch along (x, y, z) = (0.93, 0.00, −0.36), against −1.21 for one across that. Of the +4.16, +0.03 comes from the electrons with the atoms held, and +4.13 from the atoms' shifts. The harvesting figure e₃₁,f²/ε is up to 40.2 GPa, with the normal along c, where e₃₁,f is 3.90 C/m² in size and the film's relative permittivity is 42.8.", "In size, the largest longitudinal d is 69.4 pC/N, along c. The largest voltage coefficient g of a plate with electrodes on its faces, which is d over the free crystal's permittivity, both along its normal, is 132 mV m/N, along c. The largest shear coefficient of any cut is 72.9 pC/N in size, with the field along (x, y, z) = (0.81, 0.00, 0.58), and the shear in a plane that contains the field. The hydrostatic coefficient, which is the polarisation that an equal pressure on all sides gives, is 59.7 pC/N in size. The least principal strain coefficient for a field along the polar axis is too unsure to count as a result, since a small error in the forces would change it by more than a quarter. The smaller entries of d are as uncertain, though the largest is firm.", "Those oversensitive figures came out as follows: the least principal strain coefficient −31.3 pC/N."]}, "run_times": {"this_property": ["r²SCAN DFPT Γ-point phonons, permittivity and Born charges with their ground state (22 atoms, 40 k-points, 80-point k-mesh for the field's response in a reduced basis): 18 min on 16 vCPUs (AMD EPYC).", "r²SCAN single point with Berry-phase polarisation, 7 runs (22 atoms, 144 k-points): 40 to 61 s each on 16 vCPUs (AMD EPYC), summing to 5.9 min.", "Together these used 6.4 vCPU-hours."]}}